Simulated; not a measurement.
{"material": "amorphous SiO₂/largely crystalline HfO₂ with an oxide layer of 75% Ag and 25% Ti", "family": "dipole layers between amorphous silica and largely crystalline hafnia", "design": {"dopant": "Ag", "codopant": "Ti", "share": 25}, "added_cations_1e14_per_cm2": {"Ag": 5.44, "Ti": 1.81}, "method": "Learned potentials made this structure. NEP89 quenched the two films, and PET-MAD relaxed them, and then, with every mass set to 25 u, melted the middle of the stack at 5000 K, held it at 3200 K for 4.5 ps, cooled it to 1400 K in 9 ps and then to 100 K, and relaxed it. r²SCAN at 500 eV (PAW, Γ point, dipole correction) then relaxed it for up to 12 steps, towards 0.12 eV/Å. Atoms tagged 0 stayed where the potentials put them, and those tagged 2 moved as one body. The undoped stacks' and crystalline oxides' values were calculated beforehand in the DFT code, with the same PAW files. A threshold shift is the vacuum step of a blank, which is the same stack with a layer of HfO₂, less this stack's.", "check_against_measurements": "This method missed its check: for six elements, differences between mean shifts were 0.32 V off, where 0.25 was allowed and predicting no change gives 0.44. That supports a large change's direction, and not its size. The other quantities are unchecked. No measured shift was compared for Ag. Measured with Ti alone, in other stacks: about +0.25 V for 1 nm of its oxide (Maeng et al., Applied Physics Letters 96, 082905, 2010).", "limits": "There is no silicon channel, gate metal or fixed charge, and the layer was put at the interface by hand. The potentials have no explicit long-range electrostatics. PET-MAD's energies favour large dipoles more than r²SCAN's do, so it probably exaggerates differences between layers. The slab's free faces can set its gap. The melt's height is fixed by an assumed volume for each oxide, which the added thickness mostly repeats.", "note": "This is one small glass. Its step scatters from glass to glass by 0.6 to 1.2 V, depending on the layer, so only the mean of many is a prediction. A state's shares are as the DFT code divides it among the atoms, and another division would give other shares.", "zero_of_the_shifts": "The blank only adds HfO₂ to HfO₂, which should shift nothing, yet its vacuum step lies 0.26 ± 0.05 V from that of the stack with no layer, for an unknown cause. So the zero of these shifts is unsure by about that much, and those from the blank were mostly more negative than the measured ones.", "threshold_shift_of_all_cells_V": {"mean": -0.882, "standard_error": 0.079, "cells": 122, "mean_from_the_stack_with_no_layer": -0.603}, "r2SCAN": {"vacuum_step_hafnia_less_silica_eV": -0.518, "slab_gap_eV": 2.317, "highest_filled_state_shares": {"Si": 0.02, "O": 0.37, "Hf": 0.01, "Ti": 0.01, "Ag": 0.6}, "lowest_empty_state_shares": {"Si": 0.04, "O": 0.41, "Hf": 0.04, "Ti": 0.06, "Ag": 0.45}, "threshold_shift_V": -0.749, "largest_force_left_eV_per_angstrom": 0.892, "dopants": {"Ag": {"effective_coordination_number": 3.96, "oxygen_bond_angstrom": 2.385, "share_of_its_oxygens_on_Si": 0.58, "share_of_its_oxygens_on_Hf": 0.67}, "Ti": {"effective_coordination_number": 4.07, "oxygen_bond_angstrom": 1.871, "share_of_its_oxygens_on_Si": 0.12, "share_of_its_oxygens_on_Hf": 0.75}}, "Si_O_Si_bridges": 41, "oxygens_on_one_Si": 14, "O_O_bonds": 0}, "structure_from_the_learned_potentials": {"cell_angstrom": [10.5, 10.5, 29.0], "elements": "Si O Si O O O O O O Si O O Si O O O Si O O O Si O O O Si O O O O O Si O Si Si Si Si Si Si O O O O O Si Si O O O Si O O Si O Si Si O O Si O Si O O O O Si O O O O O Si O O O O Hf O O O O Hf O O Hf O Hf Hf O O O O O Hf O Hf O Hf O Hf Hf Hf O Hf O Hf O Hf O Hf O O Hf O O Hf O Hf O O O O O O Hf Hf Hf Hf O O O O Hf O O O O O O O O O Hf O O Ti O O Ag Ti O O Ag O Ag Ag O Ag Ag O", "tags": "110101100111101110000000111110101111000111001001001010011001101110010001122221121222121211112112111212122211222112112211121112211222222211112212111111111111111", "positions_angstrom": [[8.872, 7.513, 12.401], [7.649, 0.723, 12.391], [9.562, 9.841, 6.72], [10.299, 8.215, 12.052], [8.583, 8.67, 6.112], [9.938, 1.63, 15.299], [2.964, 4.471, 14.428], [3.155, 3.699, 8.275], [9.185, 4.072, 6.015], [4.133, 6.148, 11.55], [2.897, 0.852, 9.793], [10.099, 0.311, 11.486], [7.915, 8.284, 9.838], [2.905, 9.26, 8.008], [4.055, 9.193, 10.37], [6.275, 3.051, 10.654], [2.788, 9.772, 9.552], [1.441, 1.63, 7.711], [7.373, 2.01, 6.195], [2.531, 6.176, 7.725], [7.741, 3.559, 6.646], [5.068, 5.57, 8.005], [2.299, 7.861, 5.785], [6.284, 1.317, 8.466], [2.439, 1.986, 10.877], [1.36, 2.891, 10.029], [9.349, 9.008, 9.756], [5.087, 4.912, 12.071], [3.744, 2.936, 11.034], [8.574, 0.166, 7.737], [8.897, 1.413, 11.589], [7.752, 3.458, 8.302], [5.368, 8.856, 11.2], [7.12, 2.401, 9.399], [9.1, 2.597, 16.338], [5.091, 3.296, 11.787], [7.122, 0.737, 7.21], [2.515, 6.272, 6.108], [0.587, 4.054, 7.731], [1.981, 1.454, 12.29], [5.129, 2.695, 13.302], [3.515, 5.718, 10.114], [2.121, 0.061, 5.807], [1.067, 1.28, 6.142], [7.046, 9.986, 13.21], [4.037, 5.784, 5.631], [10.129, 0.573, 5.808], [1.429, 9.236, 10.256], [3.575, 5.255, 8.559], [0.416, 9.106, 7.232], [8.199, 7.042, 10.926], [7.108, 8.424, 6.811], [7.878, 8.626, 12.995], [5.492, 5.781, 6.444], [1.964, 9.177, 6.682], [6.753, 9.223, 10.463], [5.508, 9.669, 12.627], [1.657, 3.068, 8.447], [7.347, 8.009, 8.371], [5.679, 7.207, 16.266], [5.292, 7.276, 11.449], [6.373, 9.893, 6.652], [3.018, 6.611, 12.618], [7.014, 6.597, 15.49], [10.464, 9.359, 10.892], [0.985, 2.749, 5.433], [1.237, 5.369, 5.559], [8.376, 1.672, 10.074], [6.233, 7.219, 6.178], [6.572, 4.59, 6.118], [0.334, 4.105, 6.13], [7.054, 10.335, 14.758], [9.29, 2.789, 12.277], [2.342, 8.059, 21.747], [0.579, 3.125, 23.562], [4.09, 6.945, 22.033], [5.836, 5.538, 21.548], [0.603, 1.171, 19.887], [9.714, 6.482, 17.55], [7.595, 0.318, 23.499], [5.873, 0.324, 19.391], [4.086, 3.129, 23.56], [0.585, 0.316, 23.504], [4.084, 1.694, 22.035], [7.528, 9.975, 18.51], [0.59, 6.942, 22.04], [9.121, 5.872, 19.394], [7.582, 3.128, 23.558], [9.046, 4.173, 15.867], [2.552, 1.009, 17.76], [5.263, 1.084, 17.646], [4.133, 6.546, 19.932], [9.333, 4.278, 23.135], [5.089, 3.822, 19.104], [6.018, 5.569, 19.366], [2.329, 0.282, 21.55], [9.264, 0.94, 19.111], [9.123, 8.355, 15.958], [2.636, 6.33, 14.56], [2.332, 4.277, 23.135], [2.348, 10.457, 19.519], [5.834, 2.81, 21.74], [0.695, 8.06, 17.162], [4.083, 5.569, 23.501], [0.58, 1.692, 22.033], [4.097, 8.377, 23.562], [7.94, 9.897, 16.523], [0.588, 6.431, 19.922], [5.836, 4.279, 23.129], [7.59, 8.378, 23.56], [5.841, 8.062, 21.738], [4.134, 10.176, 16.818], [2.456, 3.932, 18.643], [9.334, 5.538, 21.554], [2.404, 5.821, 19.303], [9.853, 10.325, 17.442], [9.344, 9.53, 23.131], [9.344, 8.06, 21.746], [7.781, 4.558, 19.002], [5.806, 8.852, 16.532], [7.516, 1.577, 19.91], [0.595, 8.375, 23.567], [4.164, 9.593, 18.894], [0.935, 0.849, 16.455], [9.095, 6.291, 15.535], [7.586, 1.694, 22.029], [5.843, 9.527, 23.13], [7.574, 6.963, 19.92], [1.805, 9.53, 16.128], [5.838, 0.285, 21.548], [7.582, 5.57, 23.507], [7.59, 6.945, 22.034], [4.087, 0.318, 23.503], [2.332, 2.806, 21.75], [9.339, 0.285, 21.543], [2.327, 5.534, 21.552], [1.236, 9.001, 18.843], [4.045, 1.502, 19.915], [2.123, 6.714, 17.522], [5.611, 6.412, 17.645], [0.584, 5.567, 23.512], [2.342, 9.527, 23.135], [9.985, 2.405, 17.749], [9.333, 2.812, 21.741], [3.609, 2.738, 15.002], [4.321, 7.034, 15.363], [8.985, 6.288, 13.429], [0.605, 2.807, 13.538], [3.921, 2.79, 18.363], [4.048, 0.83, 15.221], [4.278, 3.265, 16.524], [1.132, 4.364, 16.7], [7.774, 1.688, 16.612], [6.576, 2.227, 14.843], [8.325, 4.633, 11.736], [1.886, 2.373, 15.504], [6.318, 4.996, 14.089], [3.456, 0.156, 13.175], [0.716, 6.651, 15.252]]}, "structure_after_r2SCAN": {"cell_angstrom": [10.5, 10.5, 29.0], "elements": "Si O Si O O O O O O Si O O Si O O O Si O O O Si O O O Si O O O O O Si O Si Si Si Si Si Si O O O O O Si Si O O O Si O O Si O Si Si O O Si O Si O O O O Si O O O O O Si O O O O Hf O O O O Hf O O Hf O Hf Hf O O O O O Hf O Hf O Hf O Hf Hf Hf O Hf O Hf O Hf O Hf O O Hf O O Hf O Hf O O O O O O Hf Hf Hf Hf O O O O Hf O O O O O O O O O Hf O O Ti O O Ag Ti O O Ag O Ag Ag O Ag Ag O", "tags": "110101100111101110000000111110101111000111001001001010011001101110010001122221121222121211112112111212122211222112112211121112211222222211112212111111111111111", "positions_angstrom": [[8.94, 7.491, 12.304], [7.737, 0.626, 12.322], [9.562, 9.841, 6.72], [10.332, 8.286, 12.006], [8.583, 8.67, 6.112], [10.086, 0.859, 14.878], [3.355, 4.215, 14.419], [3.155, 3.699, 8.275], [9.185, 4.072, 6.015], [4.229, 6.11, 11.533], [3.019, 0.849, 9.714], [10.22, 0.396, 11.458], [7.933, 8.354, 9.81], [2.905, 9.26, 8.008], [4.034, 9.153, 10.424], [6.348, 3.029, 10.602], [2.836, 9.773, 9.542], [1.441, 1.63, 7.711], [7.373, 2.01, 6.195], [2.531, 6.176, 7.725], [7.741, 3.559, 6.646], [5.068, 5.57, 8.005], [2.299, 7.861, 5.785], [6.284, 1.317, 8.466], [2.57, 1.944, 10.834], [1.4, 2.805, 10.035], [9.348, 9.123, 9.736], [5.193, 4.863, 11.989], [3.793, 2.996, 10.894], [8.574, 0.166, 7.737], [8.941, 1.413, 11.568], [7.752, 3.458, 8.302], [5.401, 8.833, 11.189], [7.173, 2.368, 9.374], [9.576, 1.989, 15.974], [5.137, 3.265, 11.675], [7.122, 0.737, 7.21], [2.515, 6.272, 6.108], [0.587, 4.054, 7.731], [2.356, 1.359, 12.296], [5.248, 2.525, 13.115], [3.515, 5.718, 10.115], [2.121, 0.061, 5.807], [1.067, 1.28, 6.142], [7.09, 9.929, 13.16], [4.037, 5.784, 5.631], [10.129, 0.573, 5.808], [1.454, 9.295, 10.231], [3.575, 5.255, 8.559], [0.416, 9.106, 7.232], [8.251, 7.104, 10.834], [7.108, 8.424, 6.811], [7.925, 8.531, 13.02], [5.492, 5.781, 6.444], [1.964, 9.177, 6.682], [6.746, 9.27, 10.414], [5.561, 9.606, 12.616], [1.657, 3.068, 8.447], [7.347, 8.009, 8.371], [6.061, 6.779, 15.966], [5.378, 7.238, 11.346], [6.373, 9.893, 6.652], [3.216, 6.539, 12.706], [7.236, 6.05, 15.074], [10.486, 9.429, 10.855], [0.985, 2.749, 5.433], [1.237, 5.369, 5.559], [8.434, 1.648, 10.04], [6.233, 7.219, 6.178], [6.572, 4.59, 6.118], [0.334, 4.105, 6.13], [7.12, 10.287, 14.717], [9.271, 2.803, 12.258], [2.69, 7.383, 21.263], [0.926, 2.449, 23.078], [4.438, 6.269, 21.55], [6.184, 4.863, 21.064], [0.957, 0.513, 19.396], [9.955, 5.949, 17.127], [7.943, -0.358, 23.015], [6.273, -0.337, 18.911], [4.434, 2.453, 23.076], [0.933, -0.36, 23.021], [4.432, 1.018, 21.551], [8.041, 9.374, 18.14], [0.938, 6.266, 21.556], [9.459, 5.214, 18.934], [7.93, 2.452, 23.074], [9.306, 3.53, 15.476], [2.895, 0.316, 17.244], [5.714, 0.399, 17.124], [4.483, 5.918, 19.448], [9.681, 3.602, 22.651], [5.502, 3.13, 18.571], [6.355, 4.9, 18.904], [2.677, -0.394, 21.066], [9.592, 0.434, 18.565], [9.398, 7.811, 15.562], [2.899, 6.041, 14.669], [2.68, 3.601, 22.651], [2.674, 9.817, 19.019], [6.182, 2.134, 21.256], [0.812, 7.618, 16.692], [4.431, 4.893, 23.017], [0.928, 1.016, 21.549], [4.445, 7.701, 23.078], [8.34, 9.427, 16.145], [0.929, 5.787, 19.429], [6.183, 3.603, 22.645], [7.938, 7.702, 23.076], [6.189, 7.386, 21.254], [4.547, 9.522, 16.298], [2.843, 3.398, 18.244], [9.681, 4.862, 21.07], [2.743, 5.318, 18.753], [10.384, 9.658, 17.034], [9.691, 8.854, 22.647], [9.692, 7.384, 21.262], [8.134, 3.907, 18.48], [6.45, 8.329, 16.287], [7.832, 0.959, 19.459], [0.943, 7.699, 23.083], [4.538, 8.967, 18.325], [1.344, 0.27, 15.859], [9.344, 5.72, 15.133], [7.934, 1.018, 21.545], [6.191, 8.851, 22.646], [7.902, 6.285, 19.438], [1.966, 8.832, 15.471], [6.186, -0.391, 21.064], [7.929, 4.894, 23.023], [7.938, 6.269, 21.55], [4.435, -0.358, 23.019], [2.68, 2.13, 21.266], [9.687, -0.391, 21.06], [2.675, 4.858, 21.068], [1.702, 8.262, 18.375], [4.392, 0.842, 19.412], [2.427, 6.114, 16.887], [5.889, 5.784, 17.206], [0.932, 4.891, 23.028], [2.69, 8.852, 22.651], [10.721, 1.833, 17.174], [9.68, 2.136, 21.258], [3.756, 2.217, 14.519], [4.603, 7.138, 15.283], [9.158, 6.136, 13.122], [0.682, 2.754, 13.279], [4.202, 2.176, 17.952], [4.009, 0.276, 14.808], [4.516, 2.558, 16.104], [1.389, 3.875, 16.344], [8.438, 1.096, 16.781], [6.623, 1.998, 15.572], [8.127, 4.59, 11.69], [2.01, 1.991, 15.011], [6.28, 4.314, 14.176], [2.791, -0.768, 13.096], [0.86, 6.127, 14.869]]}, "run_times": ["melt and quench of 2 cells with the learned potential PET-MAD, 64 runs (159 atoms): 2,038 to 5,096 s each on 4 vCPUs (AMD EPYC, Intel Xeon).", "r²SCAN relaxation, 122 runs (159 atoms): 91 to 1,051 s each on 16 vCPUs (AMD EPYC, Intel Xeon).", "HSE06 single point, 4 runs (159 atoms): 439 to 852 s each on 16 vCPUs (AMD EPYC, Intel Xeon)."]}